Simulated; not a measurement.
{"material": "amorphous B₀.₆Al₀.₄O₁.₅ on monolayer WSe₂", "family": "amorphous insulators on monolayer channels", "design": {"channel": "WSe2", "host": "B", "guest": "Al", "share": 0.4, "nitrogen": 0}, "what": "one periodic stack of amorphous B₀.₆Al₀.₄O₁.₅ and monolayer WSe₂, with two interfaces", "formula": "Al24W12B36H8O94Se24", "method": "A stack is periodic, with one perfect trigonal prismatic sheet of 12 formula units between the two faces of a film of the insulator. The film was melted and quenched alone by the learned potential PET-MAD, with every mass set to 25 u, and four hydrogens on each face, which extra anions balance (two H₂O in an oxide). Restraints kept it within 21 Å, the anions apart, and each hydrogen on an anion near its face. That potential, with D3's dispersion, laid the sheet on the film and set the stack's height. Then r²SCAN+rVV10 relaxed its atoms for up to about eight steps at Γ, and r²SCAN at one other k-point lined up the sheet and the film's middle by the potentials at their atoms. The insulator's edges are medians over 6 cells of the glass alone, which PET-MAD quenched and r²SCAN relaxed. They are from PBE0 with 1/ε∞ of exact exchange, in one snapshot of PET-MAD's zero-point and 300 K vibrations. The sheet is cut from the 2H crystal, as r²SCAN+rVV10 relaxes that. Its edges are the free sheet's in HSE06, each moved as spin–orbit coupling moves r²SCAN's. The code is our DFT code, but for the crystal, the spin–orbit shifts and the glass's ε∞, which are VASP's.", "check_against_measurements": {"summary": "This method failed its check, against 20 barriers for holes by photoemission on MoS₂ and WS₂ of one or more layers. A change of insulator was 1.31 eV off (root mean square), where 0.5 was allowed and predicting no change gives 1.28. The values were 1.0 eV off, and the worst, one each of TiO₂ and ZnO, 2.5 eV. Three changes of channel on silica were 0.95 eV off, against 0.57. Six conduction edges by internal photoemission were from 0.4 eV too low to 1.4 eV too high. These figures are from before hydrogen was tethered to the anions in the melt. The channel's gap, which the barrier for electrons subtracts, is unchecked, as are the density, the permittivity and the bonds.", "properties": {}}, "caveats": ["The barriers rest on the dipoles of the film's faces, which the potential and the assumed amount of hydrogen set, and the standard errors leave that out. The potential feels no long-range field, and nothing keeps a film unpolarised. So a stack's barriers are for the film's middle, between faces whose own can differ by 2 eV. An insulator that is grown on a sheet may meet it quite differently, and its screening of the sheet's gap isn't included.", "A stack has a gap if r²SCAN gives it over 0.3 eV at its one k-point. The others are averaged in, and the mean is unsound if they are the majority.", "By our own rule, a cell is partly crystallised if its cations' strongest Bragg peak is over half a perfect crystal's. Glassy ones have 0.15 to 0.4 of it, and some lie between.", "The hybrid's gaps of these glasses can miss those of real films by about 2 eV either way. Silica's is 9.9 eV against a measured 8.9 (Afanas'ev and Stesmans, 2000).", "The quick quench leaves defects in some films, such as molecules of water, or silicon with under four anions."], "this_stack": {"electron_barrier_ev": 2.021, "hole_barrier_ev": 5.036, "r2scan_gap_at_one_k_point_ev": 2.3}, "mean_of_all_stacks": {"electron_barrier_ev": 2.21, "hole_barrier_ev": 4.847, "percent_with_a_gap": 100.0}, "partly_crystallised": false, "strongest_bragg_peak_of_the_cations": 0.145, "closest_pair_across_without_hydrogen": {"atoms": "Se–O", "angstrom": 3.3}, "hydrogens_on_no_anion": 0, "oxygens_with_two_or_more_hydrogens": 0, "quench_ps": 14.7, "structure_from_learned_potential": {"lattice_angstrom": [[11.424, 0.0, 0.0], [-5.712, 9.894, 0.0], [0.0, 0.0, 26.763]], "sites_fractional": [["W", 0.1719, 0.659, 0.0522], ["Se", 0.8377, 0.3248, 0.9901], ["Se", 0.8385, 0.3253, 0.1145], ["W", 0.339, 0.9921, 0.0528], ["Se", 0.0043, 0.6578, 0.9906], ["Se", 0.0042, 0.659, 0.1139], ["W", 0.1714, 0.1588, 0.0526], ["Se", 0.838, 0.8249, 0.9902], ["Se", 0.8378, 0.8247, 0.1146], ["W", 0.3392, 0.4916, 0.052], ["Se", 0.0043, 0.1575, 0.9902], ["Se", 0.0043, 0.1583, 0.1147], ["W", 0.505, 0.8254, 0.0527], ["Se", 0.1715, 0.492, 0.9901], ["Se", 0.1723, 0.4907, 0.1132], ["W", 0.504, 0.3243, 0.0525], ["Se", 0.1724, 0.9924, 0.9909], ["Se", 0.1711, 0.9918, 0.1147], ["W", 0.6709, 0.6582, 0.0524], ["Se", 0.338, 0.3245, 0.9899], ["Se", 0.3377, 0.3248, 0.1146], ["W", 0.8374, 0.9914, 0.0526], ["Se", 0.5051, 0.6593, 0.9902], ["Se", 0.5044, 0.658, 0.1146], ["W", 0.6711, 0.1581, 0.0525], ["Se", 0.339, 0.8257, 0.9907], ["Se", 0.3375, 0.8247, 0.1149], ["W", 0.8374, 0.4911, 0.0524], ["Se", 0.5048, 0.1581, 0.9903], ["Se", 0.5051, 0.1587, 0.1149], ["W", 0.0043, 0.8254, 0.0523], ["Se", 0.6709, 0.4911, 0.9904], ["Se", 0.6709, 0.4911, 0.1145], ["W", 0.0041, 0.3241, 0.0521], ["Se", 0.6714, 0.9915, 0.9903], ["Se", 0.6713, 0.9921, 0.1149], ["O", 0.7395, 0.3994, 0.5073], ["B", 0.1142, 0.6919, 0.7352], ["O", 0.8687, 0.4339, 0.3673], ["O", 0.4708, 0.7306, 0.7052], ["B", 0.2165, 0.5557, 0.515], ["B", 0.1013, 0.519, 0.2543], ["O", 0.9432, 0.1161, 0.77], ["B", 0.2474, 0.7072, 0.5854], ["O", 0.0508, 0.5441, 0.212], ["O", 0.3047, 0.7144, 0.3266], ["O", 0.9432, 0.5653, 0.4695], ["Al", 0.2749, 0.4735, 0.6027], ["O", 0.6057, 0.9481, 0.6337], ["O", 0.9306, 0.8745, 0.2624], ["O", 0.5244, 0.2904, 0.5355], ["Al", 0.5901, 0.5574, 0.2802], ["O", 0.5708, 0.1504, 0.6633], ["O", 0.1644, 0.9377, 0.6514], ["O", 0.1288, 0.3008, 0.6052], ["O", 0.2207, 0.68, 0.7255], ["O", 0.9114, 0.6668, 0.2927], ["O", 0.2582, 0.4869, 0.6688], ["B", 0.5923, 0.8162, 0.7381], ["B", 0.2614, 0.7462, 0.3677], ["O", 0.2186, 0.1152, 0.268], ["Al", 0.5637, 0.4188, 0.3775], ["O", 0.8051, 0.6767, 0.7775], ["O", 0.6195, 0.2144, 0.8385], ["O", 0.4446, 0.239, 0.6374], ["Al", 0.5874, 0.3042, 0.6903], ["Al", 0.3085, 0.2319, 0.3984], ["B", 0.6485, 0.295, 0.7976], ["O", 0.7343, 0.7127, 0.3161], ["O", 0.059, 0.9033, 0.5239], ["O", 0.8251, 0.8855, 0.7993], ["O", 0.8583, 0.9941, 0.519], ["Al", 0.0554, 0.0257, 0.2908], ["B", 0.2441, 0.9098, 0.6242], ["O", 0.3391, 0.0742, 0.7271], ["B", 0.9182, 0.468, 0.6992], ["B", 0.0979, 0.966, 0.3966], ["O", 0.0615, 0.8231, 0.8842], ["Al", 0.0479, 0.4757, 0.3596], ["O", 0.8131, 0.9473, 0.6599], ["B", 0.7388, 0.5343, 0.684], ["O", 0.5167, 0.2176, 0.2705], ["O", 0.706, 0.8235, 0.3885], ["B", 0.7595, 0.131, 0.4491], ["O", 0.1802, 0.6381, 0.5439], ["O", 0.5917, 0.6892, 0.6282], ["Al", 0.1149, 0.657, 0.4552], ["B", 0.7781, 0.7751, 0.7693], ["B", 0.142, 0.1962, 0.5866], ["O", 0.2133, 0.5099, 0.257], ["B", 0.839, 0.7491, 0.2779], ["O", 0.8358, 0.7847, 0.5892], ["O", 0.7516, 0.4161, 0.7923], ["O", 0.0233, 0.5083, 0.2967], ["O", 0.17, 0.2516, 0.3974], ["O", 0.2013, 0.7256, 0.8826], ["O", 0.1096, 0.8031, 0.746], ["O", 0.8219, 0.6619, 0.6717], ["O", 0.2577, 0.307, 0.8304], ["Al", 0.8534, 0.4899, 0.3032], ["O", 0.2026, 0.7825, 0.6078], ["O", 0.4487, 0.3369, 0.4354], ["B", 0.6581, 0.3193, 0.5467], ["O", 0.2676, 0.4881, 0.5377], ["B", 0.5224, 0.0796, 0.8392], ["B", 0.6364, 0.3232, 0.2786], ["O", 0.6541, 0.4455, 0.3103], ["O", 0.6028, 0.4655, 0.6886], ["O", 0.5223, 0.9999, 0.8762], ["O", 0.6618, 0.5534, 0.5832], ["O", 0.1843, 0.5146, 0.8584], ["B", 0.1328, 0.3282, 0.3739], ["O", 0.0296, 0.0703, 0.5972], ["Al", 0.0982, 0.3643, 0.6951], ["B", 0.0172, 0.1035, 0.7327], ["O", 0.5569, 0.8061, 0.7901], ["O", 0.1823, 0.8366, 0.4705], ["B", 0.0826, 0.7212, 0.8675], ["O", 0.0519, 0.9647, 0.3519], ["B", 0.8537, 0.0166, 0.8018], ["O", 0.6926, 0.7618, 0.7279], ["O", 0.9925, 0.6232, 0.8382], ["O", 0.7337, 0.6531, 0.2368], ["B", 0.0826, 0.8758, 0.4787], ["O", 0.9757, 0.5702, 0.736], ["O", 0.6901, 0.2627, 0.5825], ["Al", 0.5409, 0.2721, 0.4653], ["B", 0.2537, 0.6481, 0.8652], ["O", 0.1911, 0.56, 0.4661], ["Al", 0.166, 0.9565, 0.7159], ["O", 0.8674, 0.6258, 0.5412], ["O", 0.0421, 0.1895, 0.6905], ["O", 0.8043, 0.0609, 0.8389], ["B", 0.9342, 0.1528, 0.3362], ["Al", 0.3184, 0.576, 0.31], ["O", 0.4528, 0.4023, 0.2449], ["O", 0.0635, 0.0186, 0.7336], ["Al", 0.6935, 0.1343, 0.6189], ["Al", 0.329, 0.9705, 0.4352], ["B", 0.7468, 0.9573, 0.3889], ["O", 0.7833, 0.434, 0.6869], ["O", 0.334, 0.8629, 0.3923], ["B", 0.8529, 0.5314, 0.5058], ["O", 0.8164, 0.0435, 0.3504], ["Al", 0.2277, 0.4333, 0.8131], ["O", 0.4713, 0.5905, 0.3039], ["O", 0.0214, 0.8867, 0.4357], ["Al", 0.3064, 0.5894, 0.7258], ["O", 0.9784, 0.4096, 0.6775], ["O", 0.6571, 0.3475, 0.4092], ["O", 0.2044, 0.4626, 0.3598], ["B", 0.7918, 0.6562, 0.5717], ["Al", 0.4133, 0.2992, 0.5804], ["B", 0.5624, 0.5698, 0.6053], ["O", 0.5542, 0.2368, 0.7555], ["O", 0.1587, 0.4247, 0.754], ["B", 0.7169, 0.9958, 0.6778], ["O", 0.7862, 0.1537, 0.4987], ["Al", 0.3778, 0.2399, 0.2803], ["O", 0.0084, 0.151, 0.2987], ["O", 0.7852, 0.2404, 0.4199], ["O", 0.3788, 0.5811, 0.7874], ["O", 0.4704, 0.1006, 0.4606], ["O", 0.2492, 0.2069, 0.5622], ["O", 0.4334, 0.4617, 0.5998], ["Al", 0.9451, 0.9345, 0.5541], ["Al", 0.8794, 0.5833, 0.791], ["O", 0.8279, 0.1255, 0.5815], ["O", 0.2401, 0.0543, 0.4092], ["O", 0.3938, 0.726, 0.8544], ["B", 0.4476, 0.7049, 0.8114], ["O", 0.1277, 0.6469, 0.3874], ["Al", 0.7609, 0.7739, 0.6613], ["B", 0.4313, 0.1062, 0.762], ["O", 0.9936, 0.2819, 0.3641], ["O", 0.7147, 0.0055, 0.4302], ["Al", 0.4947, 0.7759, 0.6416], ["O", 0.4069, 0.3, 0.3442], ["O", 0.7973, 0.1408, 0.6698], ["O", 0.3488, 0.6856, 0.605], ["O", 0.6578, 0.9528, 0.7237], ["O", 0.7601, 0.3505, 0.2649], ["O", 0.3783, 0.0074, 0.6125], ["B", 0.6944, 0.7112, 0.3662], ["O", 0.4244, 0.0313, 0.8023], ["B", 0.7715, 0.3399, 0.3999], ["B", 0.4548, 0.123, 0.6376], ["O", 0.6359, 0.5906, 0.3895], ["B", 0.8243, 0.0865, 0.532], ["Al", 0.927, 0.1173, 0.6358], ["H", 0.0051, 0.7209, 0.2834], ["H", 0.3861, 0.4271, 0.2359], ["H", 0.1071, 0.5528, 0.1837], ["H", 0.7446, 0.6937, 0.2044], ["H", 0.1368, 0.8881, 0.9037], ["H", 0.4618, 0.9035, 0.8701], ["H", 0.7272, 0.9886, 0.8553], ["H", 0.1886, 0.2216, 0.8428]]}, "structure_after_r2scan": {"lattice_angstrom": [[11.424, 0.0, 0.0], [-5.712, 9.894, 0.0], [0.0, 0.0, 26.763]], "sites_fractional": [["W", 0.2087, 0.7212, 0.0497], ["Se", 0.8747, 0.3866, 0.9867], ["Se", 0.874, 0.3856, 0.1117], ["W", 0.3756, 0.054, 0.05], ["Se", 0.0418, 0.72, 0.9873], ["Se", 0.0416, 0.7212, 0.1119], ["W", 0.2083, 0.2212, 0.0499], ["Se", 0.8753, 0.8872, 0.9869], ["Se", 0.8754, 0.8874, 0.1122], ["W", 0.376, 0.5542, 0.0497], ["Se", 0.0418, 0.2202, 0.987], ["Se", 0.0413, 0.2206, 0.1121], ["W", 0.5418, 0.8872, 0.0498], ["Se", 0.2089, 0.5541, 0.9875], ["Se", 0.2082, 0.5534, 0.1116], ["W", 0.5411, 0.3863, 0.0499], ["Se", 0.2088, 0.0548, 0.9878], ["Se", 0.2081, 0.0538, 0.1121], ["W", 0.7088, 0.7213, 0.0496], ["Se", 0.3754, 0.3875, 0.9873], ["Se", 0.3748, 0.3874, 0.1123], ["W", 0.8753, 0.0536, 0.0496], ["Se", 0.542, 0.7209, 0.9871], ["Se", 0.5424, 0.7209, 0.1123], ["W", 0.708, 0.2201, 0.0493], ["Se", 0.3753, 0.8875, 0.9875], ["Se", 0.3753, 0.8872, 0.1124], ["W", 0.8757, 0.5532, 0.0496], ["Se", 0.5411, 0.2202, 0.9872], ["Se", 0.5421, 0.2202, 0.1124], ["W", 0.0414, 0.887, 0.0495], ["Se", 0.7083, 0.5534, 0.9875], ["Se", 0.7091, 0.554, 0.1118], ["W", 0.0409, 0.3864, 0.0494], ["Se", 0.7087, 0.0533, 0.9872], ["Se", 0.7086, 0.054, 0.1121], ["O", 0.7713, 0.3925, 0.5248], ["B", 0.1264, 0.6909, 0.7363], ["O", 0.8332, 0.4085, 0.3699], ["O", 0.4791, 0.725, 0.7072], ["B", 0.2186, 0.5512, 0.5177], ["B", 0.0633, 0.4994, 0.2536], ["O", 0.9431, 0.1063, 0.7703], ["B", 0.2506, 0.6995, 0.5889], ["O", 0.0251, 0.5498, 0.2148], ["O", 0.2755, 0.6783, 0.3243], ["O", 0.9356, 0.5456, 0.4703], ["Al", 0.2812, 0.4694, 0.6044], ["O", 0.61, 0.938, 0.6334], ["O", 0.888, 0.8428, 0.2637], ["O", 0.5331, 0.2944, 0.5294], ["Al", 0.5501, 0.5146, 0.2789], ["O", 0.5794, 0.1477, 0.6652], ["O", 0.181, 0.9402, 0.6551], ["O", 0.1346, 0.2949, 0.6064], ["O", 0.2302, 0.6751, 0.7254], ["O", 0.8676, 0.631, 0.289], ["O", 0.2657, 0.4794, 0.6708], ["B", 0.6014, 0.8117, 0.7397], ["B", 0.2332, 0.7142, 0.3642], ["O", 0.1804, 0.0764, 0.273], ["Al", 0.5226, 0.3899, 0.3789], ["O", 0.8109, 0.6692, 0.7772], ["O", 0.6409, 0.2104, 0.8393], ["O", 0.4615, 0.2415, 0.6345], ["Al", 0.5959, 0.3, 0.693], ["Al", 0.2651, 0.1968, 0.3967], ["B", 0.6665, 0.2927, 0.7994], ["O", 0.6914, 0.6759, 0.3159], ["O", 0.0661, 0.9037, 0.5229], ["O", 0.8328, 0.878, 0.8015], ["O", 0.8663, 0.9902, 0.5193], ["Al", 0.0143, 0.9899, 0.2928], ["B", 0.2574, 0.9098, 0.6269], ["O", 0.3488, 0.0829, 0.732], ["B", 0.9276, 0.4669, 0.701], ["B", 0.0579, 0.9285, 0.3973], ["O", 0.0937, 0.856, 0.8723], ["Al", 0.0102, 0.4441, 0.3583], ["O", 0.8229, 0.945, 0.6611], ["B", 0.747, 0.5313, 0.6854], ["O", 0.4778, 0.1704, 0.2797], ["O", 0.665, 0.7948, 0.3872], ["B", 0.7416, 0.1104, 0.4498], ["O", 0.1787, 0.6279, 0.5485], ["O", 0.5991, 0.6842, 0.6301], ["Al", 0.1035, 0.6362, 0.4535], ["B", 0.7866, 0.7699, 0.7705], ["B", 0.1505, 0.1924, 0.5874], ["O", 0.1674, 0.4772, 0.2547], ["B", 0.7944, 0.7163, 0.2769], ["O", 0.8414, 0.7826, 0.5902], ["O", 0.7693, 0.4142, 0.7938], ["O", 0.9812, 0.4764, 0.2965], ["O", 0.1254, 0.2141, 0.3961], ["O", 0.2194, 0.7437, 0.8796], ["O", 0.1255, 0.8034, 0.7481], ["O", 0.8297, 0.6585, 0.6721], ["O", 0.2547, 0.3065, 0.8363], ["Al", 0.8113, 0.4576, 0.3049], ["O", 0.2129, 0.7804, 0.6114], ["O", 0.4023, 0.301, 0.4352], ["B", 0.6563, 0.2974, 0.5459], ["O", 0.2704, 0.4825, 0.5393], ["B", 0.5396, 0.0771, 0.8406], ["B", 0.5972, 0.2784, 0.2839], ["O", 0.6162, 0.4087, 0.3133], ["O", 0.6111, 0.4614, 0.6903], ["O", 0.5416, 0.9959, 0.8763], ["O", 0.6696, 0.5496, 0.5845], ["O", 0.1885, 0.5243, 0.858], ["B", 0.0893, 0.2906, 0.3717], ["O", 0.0384, 0.0658, 0.598], ["Al", 0.1055, 0.3599, 0.6978], ["B", 0.0205, 0.0959, 0.7339], ["O", 0.5678, 0.802, 0.7915], ["O", 0.1652, 0.8121, 0.4692], ["B", 0.102, 0.7416, 0.8641], ["O", 0.0021, 0.9283, 0.3548], ["B", 0.8614, 0.0093, 0.8046], ["O", 0.7018, 0.7591, 0.7289], ["O", 0.0024, 0.6337, 0.841], ["O", 0.6865, 0.6229, 0.2365], ["B", 0.068, 0.8531, 0.479], ["O", 0.986, 0.5708, 0.737], ["O", 0.644, 0.2018, 0.5765], ["Al", 0.4955, 0.2386, 0.4643], ["B", 0.2636, 0.6574, 0.865], ["O", 0.1955, 0.5587, 0.4687], ["Al", 0.1789, 0.9582, 0.7196], ["O", 0.8727, 0.6313, 0.5387], ["O", 0.0479, 0.1849, 0.6921], ["O", 0.8189, 0.0557, 0.843], ["B", 0.8918, 0.1201, 0.3351], ["Al", 0.2773, 0.534, 0.306], ["O", 0.428, 0.3557, 0.2432], ["O", 0.0669, 0.0112, 0.7343], ["Al", 0.6925, 0.1164, 0.6187], ["Al", 0.2994, 0.9419, 0.4306], ["B", 0.7109, 0.9297, 0.3881], ["O", 0.793, 0.4321, 0.688], ["O", 0.3021, 0.8352, 0.3868], ["B", 0.8596, 0.523, 0.5109], ["O", 0.7712, 0.0131, 0.348], ["Al", 0.2303, 0.4341, 0.8165], ["O", 0.4261, 0.5398, 0.3016], ["O", 0.9921, 0.8479, 0.4378], ["Al", 0.3148, 0.5836, 0.7279], ["O", 0.9874, 0.4071, 0.6795], ["O", 0.6263, 0.3319, 0.4155], ["O", 0.1629, 0.424, 0.3569], ["B", 0.7977, 0.6547, 0.572], ["Al", 0.4243, 0.2998, 0.5788], ["B", 0.57, 0.566, 0.6067], ["O", 0.5683, 0.2367, 0.7584], ["O", 0.1662, 0.4211, 0.7563], ["B", 0.7292, 0.9924, 0.6799], ["O", 0.787, 0.1423, 0.4976], ["Al", 0.3414, 0.1996, 0.2821], ["O", 0.9718, 0.119, 0.2999], ["O", 0.7434, 0.2127, 0.4221], ["O", 0.3853, 0.5783, 0.7898], ["O", 0.4362, 0.0708, 0.4585], ["O", 0.2585, 0.205, 0.5626], ["O", 0.441, 0.4596, 0.5998], ["Al", 0.9523, 0.9309, 0.555], ["Al", 0.8911, 0.5831, 0.7932], ["O", 0.8363, 0.1233, 0.5812], ["O", 0.2026, 0.0197, 0.4066], ["O", 0.4053, 0.7275, 0.8558], ["B", 0.4568, 0.7031, 0.8132], ["O", 0.1024, 0.6149, 0.3863], ["Al", 0.7698, 0.7711, 0.6626], ["B", 0.4427, 0.1093, 0.7659], ["O", 0.95, 0.2484, 0.3639], ["O", 0.6956, 0.9834, 0.4319], ["Al", 0.4994, 0.7682, 0.6435], ["O", 0.3691, 0.27, 0.3444], ["O", 0.8031, 0.1353, 0.6694], ["O", 0.3528, 0.6766, 0.6073], ["O", 0.6654, 0.9487, 0.7247], ["O", 0.7212, 0.3096, 0.2699], ["O", 0.3883, 0.006, 0.6124], ["B", 0.6503, 0.6801, 0.3653], ["O", 0.4363, 0.0327, 0.8056], ["B", 0.7369, 0.3179, 0.4036], ["B", 0.4701, 0.1246, 0.6354], ["O", 0.5886, 0.5607, 0.3898], ["B", 0.8304, 0.0814, 0.5317], ["Al", 0.9372, 0.1168, 0.6361], ["H", 0.9567, 0.6794, 0.2743], ["H", 0.3719, 0.3717, 0.2204], ["H", 0.0831, 0.5663, 0.1861], ["H", 0.7121, 0.6134, 0.203], ["H", 0.1783, 0.9308, 0.8832], ["H", 0.4756, 0.9, 0.8713], ["H", 0.7432, 0.9863, 0.8612], ["H", 0.1972, 0.2365, 0.8589]]}, "definitions": "The barrier for holes is the channel's valence edge less the insulator's, and that for electrons is the insulator's conduction edge less the channel's. By our own rule, the glass's valence edge passes over one filled level for every 20 anions, which in oxides usually puts it 0.2 to 0.7 eV under the highest, and with nitrogen can put it further. Its conduction edge passes over up to as many empty levels that are spread over fewer than ten atoms.", "run_times": ["r²SCAN and HSE06 on the channel in our DFT code, 2 runs (3 to 12 atoms): 24 to 45 s each on 16 vCPUs (AMD EPYC, Intel Xeon).", "melt, quench and vibrations of the glass with PET-MAD, 6 runs (125 atoms): 2,730 to 4,845 s each on 4 vCPUs (AMD EPYC).", "r²SCAN relaxation of the glass in our DFT code, 6 runs (125 atoms): 120 to 436 s each on 16 vCPUs (AMD EPYC, Intel Xeon).", "levels of the glass in our DFT code, once with HSE06 and twice with dielectric-dependent PBE0, 6 runs (125 atoms): 251 to 324 s each on 16 vCPUs (AMD EPYC, Intel Xeon).", "melt and quench of the film with PET-MAD, 16 runs (162 atoms): 988 to 3,281 s each on 4 vCPUs (AMD EPYC, Intel Xeon).", "relaxation of the sheet on the film with PET-MAD and D3, 16 runs (198 atoms): 589 to 755 s each on 4 vCPUs (AMD EPYC).", "r²SCAN+rVV10 relaxation of the stack in our DFT code, 16 runs (198 atoms): 75 to 157 s each on 16 vCPUs (AMD EPYC, Intel Xeon)."]}